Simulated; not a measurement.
{"formula": "PtSe2", "space_group": "P-3m1", "property": "the electronic and static permittivities, Born charges and optical vibrations at Γ", "method": {"name": "the dielectric response, starting from the crystal as relaxed in r²SCAN", "program": "our DFT code", "run_in": "r²SCAN", "as_run": ["Our DFT code calculated the response to a field and the vibrations at Γ by perturbation theory in r²SCAN, for the relaxed crystal. The k-mesh may be coarse for the vibrations. It wasn't refined further, since a small error in their forces would change the static permittivity by under 4%."], "by_quantity": ["birefringence: r²SCAN, of the electrons alone, at long wavelengths; in size", "refractive index: r²SCAN, of the electrons alone, at long wavelengths"], "in_general": "Perturbation theory gives the electronic permittivity and, except in most magnets, the Born charges. Where it can't take the ground state's functional, another stands in. Harmonic vibrations give the ions' part. Against measurements, r²SCAN's electronic permittivity was typically 5% off (HSE06's 2%), at worst 31% high or 66% low, and the top frequency 3%. Across 120 crystals, r²SCAN's static permittivity was typically 4% off below 20, and 21% above. Our DFT code gives the electrons' response and force constants. A repeat uses VASP. Our own scripts take slopes where runs give only forces or Berry phases, impose symmetry and sum rules, find the modes, and apply Gonze and Lee's formulas.", "caveats": ["In our tests r²SCAN's ε∞ was 7% above measurement in GaAs, but 29% in Cu₂O, whose band edge has d states."]}, "notes": ["Our DFT code calculated the response to a field and the vibrations at Γ by perturbation theory in r²SCAN, for the relaxed crystal. The k-mesh may be coarse for the vibrations. It wasn't refined further, since a small error in their forces would change the static permittivity by under 4%."], "caution": "Some of these results are doubtful; see the notes after them.", "structure": {"cell": {"a": 3.717, "c": 5.831}, "sites": [["Pt", "1a", 0, 0, 0], ["Se", "2d", "1/3", "2/3", 0.2249]], "relaxed_in": "r²SCAN", "starting_structure": "a measured one from the Crystallography Open Database"}, "values": {"electronic_permittivity": 15.09, "static_permittivity": 16.0, "refractive_index": 3.884, "birefringence": 1.255, "lowest_optical_vibration_at_Γ_in_cm⁻¹": 177, "highest_vibration_at_Γ_without_the_longitudinal_shift_in_cm⁻¹": 230, "highest_vibration_at_Γ_with_the_longitudinal_shift_in_cm⁻¹": 230}, "notes_on_the_results": {"notes": ["Electronic permittivity ε∞, with the ions held: 18.13 in the plane of a and b and 9.01 along c, with a mean of 15.09. Well below the gap and above the vibrations, the mean gives a refractive index of 3.884, and the birefringence is 1.255, with the lower index for a field along c. In r²SCAN, whose gaps are usually too narrow, the least direct gap is only 0.86 eV, so the index and the figures that follow from it may be too large. In our tests r²SCAN's ε∞ was 7% above measurement in GaAs, but 29% in Cu₂O, whose band edge has d states.", "Born charges in e, as means over directions: Pt +1.83 (principal values −0.05, +2.77 and +2.77), Se −0.91 (principal values −1.38, −1.38 and +0.03).", "Static permittivity, with the ions free and the cell held: 19.4 in the plane of a and b and 9.01 along c, with a mean of 16.0. Of the 0.87 that the ions add to the mean, 0.87 comes from the vibration at 217 cm⁻¹ (kinetic energy 55% Se and 45% Pt). The polar vibrations' mean frequency, weighted by what each adds and taken over inverse squares, is 217 cm⁻¹.", "Optical vibrations at Γ, without the longitudinal shift, in cm⁻¹: 177 (×2), 206, 217* (×2), 230*. Those marked * are infrared-active. The lowest one's kinetic energy is 100% Se, and the highest one's 55% Se and 45% Pt. With the field that a long polar wave brings, the highest frequency in any direction is 230 cm⁻¹."], "on_the_method": {"caveats": ["In r²SCAN, whose gaps are usually too narrow, the least direct gap is only 0.86 eV, so the index and the figures that follow from it may be too large."]}}, "run_times": {"this_calculation": ["Our DFT code, r²SCAN DFPT Γ-point phonons, permittivity and Born charges with their ground state (3 atoms, 450 k-points, 768-point k-mesh for the field's response in a reduced basis): 4.1 min on 4 vCPUs (Intel Xeon)."]}}